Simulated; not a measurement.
{"formula": "MgIr2Al", "space_group": "P4/mmm", "property": "Bader charges", "method": {"name": "r²SCAN, with Bader's analysis of the density", "program": "our DFT code", "known_error": "In our tests on over 100 crystals, our DFT code's and VASP's mean charges of an element differed by 0.01 e in the median, and by about 0.3 e at most, in perchlorates, where our DFT code's match a calculation with all the electrons."}, "notes": ["A Bader charge is not an oxidation state: in a salt it's usually smaller, and in an alloy it also counts how the atoms share the space.", "Our own script averages the atoms' charges, and gives any maximum of the density on a bond between two like atoms of a non-metal or metalloid to those atoms.", "Electrons between the atoms, as in an electride, count as an atom's unless the density has a maximum there.", "The values leave out spin–orbit coupling."], "structure": {"cell": {"a": 3.021, "c": 6.141}, "sites": [["Mg", "1a", 0, 0, 0], ["Ir", "2h", 0.5, 0.5, 0.2642], ["Al", "1b", 0, 0, 0.5]], "relaxed_in": "r²SCAN", "starting_structure": "a calculated one from the Open Quantum Materials Database"}, "values": {"mean_charges_e": {"Mg": 1.62, "Ir": -1.94, "Al": 2.26}, "mean_basin_volumes_Å3": {"Mg": 4.7, "Ir": 23.5, "Al": 4.2}}, "ground_state": {"method": "r²SCAN", "program": "our DFT code", "energy_above_hull_meV_per_atom": 2, "magnetic_order": "none"}, "run_times": {"this_property": ["Our DFT code, r²SCAN single point with Bader charges (4 atoms, 3,872 k-points): 15 s on 4 vCPUs (AMD EPYC)."]}}